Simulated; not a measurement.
{"film": "amorphous In–Ga–Zn oxide (In:Ga:Zn = 3:2:1)", "defect": "an oxygen vacancy", "method": "Plane-wave PAW DFT in VASP 6.6.1, with the potentials In_d, Ga_d_GW, Zn, O and H, at 450 eV, in a periodic amorphous cell of about 72 metal atoms, made self-consistent at the one k-point (¼, ¼, ¼). Each run begins with a rough one in PBEsol, which in a charged cell gives a BRMIX warning, as it starts from neutral atoms. Every run is a single point at a structure that r²SCAN relaxed in our DFT code, in a cell that a learned potential had quenched. A defect's structure is a minimum from a search about one site. It needn't be the lowest there, nor its charge the stable one. The cell has one defect for about 100 O, and a uniform background cancels any charge. Its O are matched to the perfect film's by the least movement, which also names any vacant site, and a distance from the defect is from the nearest of that site and its H. r²SCAN and LAK are meta-GGAs, and HSE06 is a screened hybrid. A quadrupole coupling, as NMR sees it, is C_Q = eQV_zz/h, where V_zz is the largest principal value in size of the electric field gradient at the nucleus, with the atoms at rest and no spin. η is that tensor's asymmetry, from 0 to 1, and near 1 the sign of C_Q means little. Q is 2.85783 for ²H, −25.58 for ¹⁷O, 772 for ¹¹⁵In, 107 for ⁷¹Ga and 122 for ⁶⁷Zn, in mb (Pyykkö, Mol. Phys. 116, 1328, 2018), the last good to 8%. The cores are frozen, so their polarisation is left out. The atoms described are any H, any hydroxyl's O, the nearest metal to any H on metal and, where electrons are trapped, the nearby metal or pair of metals whose spheres gain most s electrons in r²SCAN. Beside an H, those must also match the metals that hold the electrons in our DFT code. If that leaves no O or no metal, the most changed one is added, which is that within 4 Å whose 1s level the defect moves most, up or down. In, Ga and Zn count as bonded to O within 2.65, 2.35 and 2.5 Å, and to H within 2.45, 2.2 and 2.25, and H to O within 1.3.", "film's_making": "The film is modelled by 8 cubic, periodic and stoichiometric cells of 174 atoms, with no surface and no hydrogen of their own. A learned potential cooled each from a melt, at 10 K/ps from 1,900 to 700 K, at no pressure. r²SCAN relaxed the cells to zero pressure, though a cube keeps a shear stress of about 1 GPa, and aged them: it put a vacancy (neutral, and +2) or a proton at each O, or a hydride beside each metal atom, relaxed, undid that and relaxed again, and kept any form that was over 0.04 eV lower with no O–O or metal–metal bond. A wider search can still find lower ones. A sputtered or ALD film isn't made so, and its structure may differ.", "known_errors": "Against PySCF's r²SCAN with all electrons in 11 small molecules, the gradients at In, Ga and Zn were on average 10 to 12% too small with the usual potentials, and 2 to 4% with semicore ones, which free the next s and p shells. With either they were about 4% too small at O, and 3% too large at H. In four cells of amorphous InGaZnO₄, semicore potentials raised In's by 10%, Ga's by 9% and Zn's by 4%. No value here is corrected for that. In five defects' cells with the usual potentials, a cutoff of 600 eV or four k-points moved an element's in r²SCAN by under 1% on average. No larger cell was tried, and no second code has repeated a film.", "lab_check": "Against seven measured couplings of Zn, Ga and O in crystalline oxides and hydroxides, r²SCAN's median miss was 20%, which misses our bar of 15%, LAK's 20% and HSE06's 18%. r²SCAN's were 20 to 26% too small at three Ga, 43% at the one Zn, and up to 17% too large at three O. With semicore potentials, which we tried afterwards, its median miss was 18%. We found none at In or H, or in a film.", "series": "Quadrupole couplings: oxygen vacancies in amorphous In–Ga–Zn oxide (In:Ga:Zn = 3:2:1)", "cell": {"name": "cell 7, site 111", "atoms_with_no_defect": "In36 Ga24 Zn12 O102", "side_Å": 13.07, "film's_density_g/cm³": 6.15}, "charge": "0", "metals_about_the_vacant_site_in_the_perfect_film": "In2Ga", "atoms_within_4_Å_of_the_defect_or_described_below,_by_their_numbers_in_this_cell,_xyz_in_Å": "the vacant site: 0.00 0.00 0.00; In 22: -0.02 0.05 1.46; In 19: 0.22 -0.91 -1.49; Ga 38: 0.06 2.06 -0.64; O 162: 0.89 2.12 1.09; O 155: -0.35 1.13 -2.28; O 140: 2.17 -0.04 1.62; O 116: -2.40 -1.57 0.56; O 141: 2.00 -2.19 -0.41; O 100: 0.20 -1.89 2.37; O 157: -1.86 0.83 2.30; O 113: -1.71 -1.27 -2.29; O 90: -1.47 3.02 -0.09; In 0: 2.36 -2.09 1.79; O 91: 1.28 3.10 -1.48; Ga 39: 2.96 1.66 1.40; Ga 44: -2.97 -1.93 -1.16; O 152: 1.63 -1.19 -3.13; In 13: -1.53 -3.10 1.76", "about_this_form": ["This form is a minimum in r²SCAN, but not in HSE06. Relaxing it in HSE06 in our DFT code led to another structure, with a move of 0.8 Å and a formation energy about 0.3 eV lower. All values here, HSE06's included, are at r²SCAN's structure.", "In r²SCAN this form's highest filled level lies 0.3 to 0.7 eV under the conduction edge. "], "nuclei": [{"nucleus": "¹⁷O of atom 155", "is": "the most changed O within 4 Å", "neighbours_(and_how_many_O_each_metal_has)": "Ga at 1.93 Å (4 O), In at 2.18 Å (6 O), In at 2.26 Å (4 O), In at 2.27 Å (6 O)", "from_the_defect_Å": 2.56, "in_the_perfect_film": "Ga at 2.07 Å (5 O), In at 2.13 Å (6 O), In at 2.16 Å (6 O), In at 2.27 Å (6 O)", "moved_from_there_Å": 0.21, "in_the_perfect_film_in_r²SCAN": {"C_Q_MHz": 2.7, "η": 0.55}, "C_Q_MHz": {"r²SCAN": -3.64, "LAK": -3.46, "HSE06": -3.67}, "η": {"r²SCAN": 0.81, "LAK": 0.74, "HSE06": 0.86}}, {"nucleus": "¹¹⁵In of atom 19", "is": "a metal with a share of the trapped electrons", "neighbours": "O at 2.12, 2.18, 2.26 and 2.45 Å; nearest metal Ga at 3.10 Å", "from_the_defect_Å": 1.76, "in_the_perfect_film": "O at 2.08, 2.11, 2.14, 2.27, 2.43 and 2.47 Å; nearest metal Ga at 3.12 Å", "moved_from_there_Å": 0.33, "s_electrons_gained_in_r²SCAN": 0.13, "in_the_perfect_film_in_r²SCAN": {"C_Q_MHz": 229, "η": 0.51}, "C_Q_MHz": {"r²SCAN": 224, "LAK": 229, "HSE06": 240}, "η": {"r²SCAN": 0.33, "LAK": 0.43, "HSE06": 0.38}}, {"nucleus": "¹¹⁵In of atom 22", "is": "a metal with a share of the trapped electrons", "neighbours": "O at 2.16, 2.16, 2.20 and 2.29 Å; nearest metal Ga at 2.91 Å", "from_the_defect_Å": 1.46, "in_the_perfect_film": "O at 2.15, 2.16, 2.19, 2.20, 2.23 and 2.29 Å; nearest metal Ga at 3.07 Å", "moved_from_there_Å": 0.71, "s_electrons_gained_in_r²SCAN": 0.1, "in_the_perfect_film_in_r²SCAN": {"C_Q_MHz": -70, "η": 0.68}, "C_Q_MHz": {"r²SCAN": 178, "LAK": 165, "HSE06": 177}, "η": {"r²SCAN": 0.47, "LAK": 0.44, "HSE06": 0.51}}], "other_atoms_within_4_Å": {"columns": "the atom (and its neighbours), its distance from the defect in Å, C_Q in MHz in the perfect film in r²SCAN, the same here in r²SCAN, LAK and HSE06, and η here in r²SCAN", "rows": ["Ga 38 (4 O, was 5 O) 2.16 -26.9 19.2 18.9 19.9 0.46", "O 162 (In2Ga2) 2.54 -2.23 2.70 2.50 2.81 0.53", "O 140 (In2Ga) 2.71 5.16 5.25 4.84 5.56 0.77", "O 116 (In2Ga) 2.92 5.34 4.00 3.72 4.29 0.24", "O 141 (In3Ga) 3.00 -3.05 -3.11 -3.02 -3.26 0.35", "O 100 (In4) 3.04 1.14 -2.07 -1.84 2.18 0.91", "O 157 (In3Zn) 3.07 2.89 -3.22 -3.08 -3.36 0.51", "O 113 (In2Ga) 3.13 5.21 5.41 5.02 5.65 0.16", "O 90 (In2GaZn) 3.36 3.22 3.17 2.92 3.35 0.66", "In 0 (6 O) 3.63 -173 -194 -192 -206 0.22", "O 91 (In2Ga) 3.67 -3.79 -3.23 2.99 -3.38 0.99", "Ga 39 (5 O) 3.68 11.8 17.7 17.8 18.3 0.72", "Ga 44 (4 O) 3.72 -9.0 -7.7 -7.7 -7.9 0.89", "O 152 (In3Zn) 3.72 3.76 3.46 3.23 3.66 0.46", "In 13 (6 O, was 5 O) 3.88 246 235 233 248 0.62"]}, "run_times": ["r²SCAN ground state, with core levels and field gradients, in VASP, 2 runs (173 to 174 atoms): 624 to 1,096 s each on 16 vCPUs (Intel Xeon).", "LAK ground state, with core levels and field gradients, in VASP (173 atoms): 849 s on 16 vCPUs (AMD EPYC).", "HSE06 ground state, with core levels and field gradients, in VASP (173 atoms): 3,280 s on 16 vCPUs (Intel Xeon)."]}